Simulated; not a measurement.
{"formula": "Zn3BeO4", "space_group": "Pmn2_1", "property": "point defect", "of": {"defect": "Gd on Zn's site", "site": ["Zn", "2a", 0, 0.1536, 0]}, "method": {"name": "HSE06 supercell at one k-point, with the atoms held where r²SCAN left them after a search in PBEsol, and corrected for its size, with the 4f electrons of Gd held in the core, as many as Gd³⁺ has", "program": "VASP 6.6.1, with our DFT code for the band gap and the permittivities, and pydefect 0.10.1 for the correction", "known_error": "This sort of defect wasn't checked systematically, but donors' levels deeper than 0.1 eV were 0.3 eV from measured ones on average, and anion vacancies' 0.5 eV; any level at which the 4f shell of Gd gains or loses an electron is missing, and so is any charge that needs one."}, "notes": ["Charges from +1 to −1 were calculated, in a supercell of 64 atoms whose images lie 9.6 Å apart. There, at one mean-value k-point, away from Γ, VASP relaxed eleven defect structures with PBEsol, and then, with r²SCAN, the best at each charge that the defect held. A relaxation stops, often at its first step in the second functional, once it is predicted to gain under 4 meV more in the first or 8 meV in the second, and that gain is counted. One that runs out of steps may have up to 50 meV left. The size correction (after Kumagai and Oba) uses a static permittivity of 8.3 to 9.0 by axis. Of two sites it is on the one that is lowest at a charge of +1, by 0.24 eV in PBEsol. Its other charges were started only there, and on another site its levels may differ.", "Only the nearest neighbours are listed, so longer bonds may be left out.", "The remaining notes are on the crystal's structure and ground state.", "The gap of an oxide of Zn, Cd, In or tetravalent Sn in r²SCAN is often half the real one."], "caution": "Some of these results are doubtful; see the notes after them.", "structure": {"cell": {"a": 6.163, "b": 5.35, "c": 5.011}, "sites": [["Zn", "2a", 0, 0.1536, 0], ["Zn", "4b", 0.2476, 0.3283, 0.4979], ["Be", "2a", 0, 0.8273, 0.4966], ["O", "2a", 0, 0.1199, 0.6066], ["O", "2a", 0, 0.8229, 0.1689], ["O", "4b", 0.2231, 0.6817, 0.6047]], "relaxed_in": "r²SCAN", "starting_structure": "a calculated one from the Alexandria database"}, "values": {"host_band_gap_eV": 3.48, "stable_charges": [1, 0], "transition_levels": [{"charges": "+1/0", "above_valence_band_eV": 3.43, "below_conduction_band_eV": 0.06, "kind": "shallow donor"}]}, "ground_state": {"method": "r²SCAN", "program": "our DFT code", "energy_above_hull_meV_per_atom": 23, "magnetic_order": "none"}, "notes_on_the_results": {"notes": ["VASP then ran HSE06 on two of the defect's structures and on the perfect cell, with the atoms held. Those are the states that were stable in r²SCAN or might become so, and the hybrid hasn't tested any other charge. The valence-band top is the perfect cell's highest level, moved by r²SCAN's step from its k-point to the true top, and the gap of 3.5 eV is HSE06's by our DFT code.", "As the Fermi level rises through the gap, the defect's charge goes from +1 to 0. (+1/0) is shallow: no deeper state of its electron was found, and a hydrogen-like model with a calculated band mass of 0.3 free-electron masses binds it by roughly 0.055 eV. No negative state was found to be stable in the gap.", "Counting from the valence-band top, the study from r²SCAN's energies, in the same gap, has (+1/0) shallow, about 0.055 eV from the conduction-band bottom by a hydrogen-like model.", "At a charge of +1, it has 4 O at 2.15 to 2.19 Å, where Zn had 4 O at 1.96 to 1.99 Å.", "In HSE06 some of the charge is in a band at a charge of 0, so that state is left out.", "The 4f electrons of Gd are held in the core, so any band edge, level or trapping that they would bring is left out. At a charge of −1 the extra electrons spread widely from each of the search's usual starting structures that settled in PBEsol, whose conduction band lies too low. So four distorted starting structures were relaxed again at a k-point where that band lies 0.91 eV higher. None gave a settled structure with those electrons localised in the gap. A DX centre isn't ruled out.", "These further numbers aren't settled. A state at a charge of 0 isn't counted, since some of the charge is in a band. If it is counted, then by HSE06's own states, at +1 and 0, (+1/0) lies 0.57 eV inside the conduction band. The energy of so spread an electron depends on the cell. At its one k-point, the perfect crystal's lowest empty level lies 1.02 eV above the conduction-band bottom, and the electron gains up to 0.20 eV by exchange with itself.", "A shallow level's depth isn't the hybrid's own, since the model takes its mass and permittivity from the study in r²SCAN. HSE06 often makes so wide a gap too narrow, by a few tenths of an eV or, in the widest, by over 2 eV, so levels may lie further from one edge or both than is given, and one just inside the true gap may be missed.", "The remaining notes are on the crystal's structure and ground state.", "Learned potentials relaxed some other structures of this formula and put them higher, and DFT didn't calculate them, so one may still be lower."]}, "run_times": {"this_property": ["Our DFT code, r²SCAN single point (16 atoms, 72 k-points): 12 s on 4 vCPUs (AMD EPYC).", "Our DFT code, HSE06 single point (16 atoms, 64 k-points): 37 s on 16 vCPUs (AMD EPYC).", "Our DFT code, r²SCAN single point with band energies (16 atoms, 108 k-points, bands at 4 k-points): 17 s on 4 vCPUs (AMD EPYC).", "Our DFT code, r²SCAN DFPT Γ-point phonons, permittivity and Born charges with their ground state (16 atoms, 96 k-points, further k-points of its own for the field's response): 62 s on 16 vCPUs (AMD EPYC).", "pydefect, finite-size charge corrections, 11 runs: 2 to 3 s each on 4 vCPUs (AMD EPYC), summing to 28 s.", "Its runs, timed or not, include those on the perfect crystal, and the semilocal search for the defect's structures."]}}